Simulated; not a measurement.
{"formula": "CaAlO(BO3)", "space_group": "Ccc2", "property": "point defect", "of": {"defect": "Li on Ca's site"}, "method": {"name": "DD-RSH-CAM supercell at one k-point, with the atoms held where r²SCAN left them after a search in PBEsol (or, for a state with two separate holes, where PBEsol+U then moved them), and corrected for its size", "program": "VASP 6.6.1, with our DFT code for the band gap and the permittivities, and pydefect 0.10.1 for the correction", "known_error": "Four deep acceptors' levels were 0.4 to 1.2 eV deeper than measured. No level for a second hole on a separate O was checked against measurement."}, "notes": ["Charges from +3 to −1 were calculated, in a supercell of 84 atoms whose images lie 10.1 Å apart. There, at one mean-value k-point, away from Γ, VASP relaxed 17 defect structures with PBEsol, and then, with r²SCAN, the best at each charge that the defect held. A relaxation stops, often at its first step in the second functional, once it is predicted to gain under 4 meV more in the first or 8 meV in the second, and that gain is counted. One that runs out of steps may have up to 50 meV left. The size correction (after Kumagai and Oba) uses a static permittivity of 5.4 to 8.5 by axis.", "VASP then ran DD-RSH-CAM on four of the defect's structures and on the perfect cell, with the atoms held. Those are the states that were stable in r²SCAN or might become so, and the hybrid hasn't tested any other charge. The valence-band top is the perfect cell's highest level, moved by r²SCAN's step from its k-point to the true top, and the gap of 9.2 eV is DD-RSH-CAM's by our DFT code. DD-RSH-CAM's share of exact exchange falls from 100% at short range to 39% at long range, which is the inverse of the crystal's electronic permittivity, and is half way between at 0.3 Å.", "The remaining notes are on the crystal's structure and ground state.", "The gap in r²SCAN is typically 20 to 30% too narrow, by our tests."], "caution": "Some of these results are doubtful; see the notes after them.", "values": {"host_band_gap_eV": 9.24, "stable_charges": [1, 0, -1], "further_charges_may_be_stable": true, "transition_levels": [{"charges": "+1/0", "above_valence_band_eV": 2.66, "below_conduction_band_eV": 6.58}, {"charges": "0/-1", "above_valence_band_eV": 3.43, "below_conduction_band_eV": 5.8}]}, "structure": {"cell": {"a": 8.259, "b": 15.232, "c": 5.751}, "sites": [["Ca", "8d", 0.1426, 0.093, 0], ["Al", "8d", 0.0136, 0.294, 0.2713], ["B", "8d", 0.2368, 0.39, 0.5342], ["O", "8d", 0.0316, 0.2332, 0.018], ["O", "8d", 0.131, 0.0579, 0.5632], ["O", "8d", 0.1511, 0.3671, 0.7316], ["O", "8d", 0.1881, 0.3611, 0.3169]], "relaxed_in": "r²SCAN", "starting_structure": "a measured one from the Crystallography Open Database"}, "ground_state": {"method": "r²SCAN", "program": "our DFT code", "energy_above_hull_meV_per_atom": 10, "magnetic_order": "none"}, "notes_on_the_results": {"notes": ["At a charge of +1, DD-RSH-CAM was also run on a state with two holes on separate O atoms and parallel spins, which PBEsol and r²SCAN seldom keep. For its structure, VASP relaxed the state at a charge of 0 in PBEsol with a Hubbard U of 7 eV on O's 2p shell. It then started a second hole on the nearby O at which an electron's energy is highest. The atoms' moves as that hole settled were added to the structure that the hybrid has at 0, and the atoms were held there. No energy here includes the U. With its holes 2.9 Å apart, and 2.5 and 2.7 Å from the defect, it lies 0.09 eV below the search's own state at a charge of +1, and so is the one that counts. The search's state has no spin, and holds both holes in an O–O bond of 1.49 Å, a peroxide. The search may have missed a peroxide on another pair of O atoms that is lower than either state. That would put the second hole's level further above the valence-band top, and could leave the charge between the two levels unstable. Relaxing in the hybrid could reverse the two states' order. The separate holes were calculated on no other pair of O atoms, nor with opposed spins, so a state with two holes may lie lower than any here. Nor was a third hole started on a further O, which might add a level.", "As the Fermi level rises through the gap, the defect's charge goes from +1 to 0, then −1. (+1/0) lies 2.66 eV above the valence-band top and 6.58 eV below the conduction-band bottom. (0/−1) lies 3.43 eV above the valence-band top and 5.80 eV below the conduction-band bottom.", "Counting from the valence-band top, the study from r²SCAN's energies, in HSE06's gap of 6.6 eV, has (0/−1) at 2.20 eV. That puts (0/−1) 4.39 eV below HSE06's conduction-band bottom. That study's energy at a charge of 0 isn't plain r²SCAN's, whose self-interaction tends to spread a carrier. The trapped hole's energy is taken from its orbital, as calculated in the same structure without that carrier.", "At a charge of −1, it has 4 O at 2.01 to 2.45 Å, where Ca had 6 O at 2.33 to 2.57 Å (of which 2 O are now 2.69 to 3.30 Å away), and lies 0.4 Å off the site. At a charge of 0, with one unpaired electron and 84% of the atoms' spin on one O, it has 3 O at 1.93 to 2.00 Å, where Ca had 6 O at 2.33 to 2.57 Å (of which 3 O are now 3.13 to 3.33 Å away), and lies 0.8 Å off the site. At a charge of +1, with two unpaired electrons and 82% of the atoms' spin on two O, it has 3 O at 1.89 to 1.99 Å, where Ca had 6 O at 2.33 to 2.57 Å (of which 3 O are now 3.29 to 3.68 Å away), and lies 1.0 Å off the site.", "At a charge of +1, DD-RSH-CAM leaves a force of 1.7 eV/Å, net of any in the perfect cell, on an atom, so that state might gain up to some tenths of an eV by relaxing. With self-interaction taken out, the study in r²SCAN traps a hole 2.20 eV from the valence-band top, at a charge of 0. Methods can differ by half an eV or more on such a carrier, even on one structure.", "Except in the state with two separate holes, each charge's spin was chosen at a k-point that splits degenerate levels, and in PBEsol unless another came close there, so a higher one may be the true one. Only the nearest neighbours are listed, so longer bonds may be left out.", "In the study in r²SCAN, the defect traps its first hole 1.03 eV more deeply than the perfect crystal does, and in the hybrid it binds its second 0.77 eV less deeply than its first. So the last hole at a charge of +1 may be bound hardly more deeply, if at all, than one that traps itself in the perfect crystal: it may belong or pass to the host, and that charge may not be stable. In our tests on nine oxides of Zn, Cd or main-group metals, DD-RSH-CAM's gap was always wider than the measured one, by 0.7 eV on average. So this gap may be too wide, and levels may lie nearer one edge or both than is given."]}, "run_times": {"this_property": ["Our DFT code, r²SCAN DFPT permittivity and Born charges with their ground state (28 atoms, 24 k-points, further k-points of its own for the field's response): 17 s on 16 vCPUs (AMD EPYC).", "Our DFT code, RPA@r²SCAN dielectric matrix at one q-point with its ground state (28 atoms, 2 k-points, 1,509 empty bands, 150 eV screening cutoff): 45 s on 16 vCPUs (AMD EPYC).", "Our DFT code, DD-RSH-CAM single point (28 atoms, 24 k-points): 96 s on 16 vCPUs (AMD EPYC).", "Our DFT code, r²SCAN single point (28 atoms, 24 k-points): 9 s on 4 vCPUs (AMD EPYC).", "Our DFT code, HSE06 single point (28 atoms, 24 k-points): 47 s on 16 vCPUs (AMD EPYC).", "Our DFT code, r²SCAN single point with band energies (28 atoms, 48 k-points, bands at 4 k-points): 24 s on 4 vCPUs (AMD EPYC).", "Our DFT code, r²SCAN DFPT Γ-point phonons, permittivity and Born charges with their ground state (28 atoms, 24 k-points, further k-points of its own for the field's response): 74 s on 16 vCPUs (AMD EPYC).", "pydefect, finite-size charge corrections, 30 runs: 2 to 4 s each on 4 vCPUs, summing to 82 s.", "Its runs, timed or not, include those on the perfect crystal, and the semilocal search for the defect's structures."]}}